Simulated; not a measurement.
{"title": "The binding of Cu–S pairs in Al", "host": {"structure": "face-centred cubic", "space_group": "Fm-3m (225)", "sites_in_the_supercell": 108, "its_shortest_side_Å": 12.0}, "method": "Plane-wave PAW DFT in VASP 6.6.1, at 0 K and with no zero-point energy, in one periodic supercell of the ideal crystal. The learned potential PET-MAD proposed starts, and r²SCAN relaxed them. PBEsol and RPBE are single points on those structures, scaled to each one's own volume, and might themselves prefer others. r²SCAN is corrected to a denser k-mesh, on which the other two ran self-consistently. All three share r²SCAN's correction for elastic images. Relaxations were at a fixed lattice, at 420 eV on a 2×2×2 shifted mesh. The pairs' began shaken, and any symmetry that they nearly ended with was then made exact. The guests' values are from final single points at 500 eV, on a 4×4×4 shifted mesh in r²SCAN, with Gaussian smearing of 0.2 eV extrapolated to none. The denser mesh is 6×6×6 shifted, with r²SCAN's density held, so VASP warns of its stress and forces, which aren't used. The potential relaxed 23 placings of the pair, and r²SCAN 6 of those: the nearest few, and the potential's lowest. So a lower form, or a bound one further apart, can have been missed. Sites are compared without the correction for images, with a replaced atom going to the bulk. No run with a guest had spin.", "definitions": "A binding energy is the total energy of the two lone guests' cells, less that of the pair's cell and the perfect one, so it's positive where they attract. It's corrected for each cell's elastic energy with its periodic images, by point dipoles in an anisotropic continuum, from r²SCAN's stresses and stiffness in all three methods. Each guest is on the site that r²SCAN found lowest for it alone, of those listed as tried, and may shift in a pair. Only the lowest place of each sort is given, and another, such as a second kind of void, can lie within 0.03 eV. The host lacks only the atoms that the guests replace. No further vacancy, antisite or third guest takes part, and nothing precipitates, though any of those may lie far lower. Spins are collinear, with no spin–orbit coupling. A relaxation volume is that by which the free crystal would swell, and a moment is that in the atom's own sphere. A guest's neighbours are the host's atoms up to 0.35 Å beyond its nearest. A lone guest's offset of under 0.1 Å from its site may only be left from a shaken start.", "lab_check": "Pairs of two substitutional guests narrowly missed one of our marks against measurements. For five first-neighbour pairs of In in Cu and Ag, measured by perturbed angular correlation (tabulated by Baumvol et al., Phys. Rev. B 22, 5115), r²SCAN's mean error is 0.032 eV, or 29% of their mean binding, where the mark was 30%. But its mean error in their differences is 78% of the mean difference, where the mark was 70%. The sign is right in those five, and in five of six others of In in Ag (measured by Sternik and Królas). The sixth, In–Mn, attracts in the lab, while r²SCAN finds next to no binding. No other host, and no non-metal guest, was checked.", "known_errors": "The cell's size is probably the largest error. Going from 108 to 256 atoms moved r²SCAN's binding energy of the closest pair by 0.004 eV (2%) for Al–Al in Cu and 0.005 (10%) for Cu–Cu in Al, but by 0.08 (48%) for Ti–O in Al, whose greatest fell by 0.06 (60%). So one of under about 0.1 eV may be the cell's, even where the methods agree. Relaxing at the coarser settings can leave 0.02 eV, which is 20% of a weak binding of 0.1 eV. In five cases, denser meshes moved r²SCAN's by up to 0.024 eV (at most 14% of a case's largest), and the other two methods', with the shared correction, by up to 0.04 (at most 42%). In two, a higher cutoff with harder datasets moved them by up to 0.008 eV (5%). Those tests moved a lone guest's relaxation volume by up to 1.3 Å³ (20%). A harder search with the same potential, from another seed, found no lower pair in 6 of 6 cases. All these tests were in Al or Cu, but for one of the self-consistent mesh in Mo. Halving the smearing moves a binding energy by 0.005 eV on average (5% of a weak one), and by up to 0.025. No second code has repeated these values.", "host's_volume_per_atom_Å³": {"r²SCAN": 15.85, "PBEsol": 16.19, "RPBE": 16.76}, "lone_guests_in_r²SCAN": {"Cu": {"site": "in place of Al", "neighbours_Å": "12 Al at 2.78", "off_its_site_Å": 0.0, "Bader_charge": -0.82, "relaxation_volume_Å³": -6.3, "principal_elastic_dipoles_eV": [-3.7, -3.7, -3.7]}, "S": {"site": "off-centre in a vacancy of Al", "other_sites_tried_eV_above_it": {"between the sites": 1.25}, "neighbours_Å": "1 Al at 2.38, 2 Al at 2.41", "off_its_site_Å": 0.68, "Bader_charge": -1.78, "principal_elastic_dipoles_eV": [1.6, 4.2, 4.3]}}, "pairs": [{"distance_Å": 2.34, "binding_energy_eV": {"r²SCAN": 0.121, "PBEsol": 0.088, "RPBE": 0.052}, "of_which_the_corrections_eV": {"for_images": -0.003, "r²SCAN's_to_the_densest_mesh": 0.08}, "r²SCAN": {"their_sites'_distance_Å": 2.82, "shared_neighbours": 0, "host's_largest_move_Å": 0.05, "Cu": {"neighbours_Å": "1 Al at 2.48, 4 Al at 2.61", "off_its_site_Å": 0.39, "Bader_charge": -1.13}, "S": {"neighbours_Å": "4 Al at 2.52", "off_its_site_Å": 0.87, "Bader_charge": -1.61}}}, {"distance_Å": 3.11, "binding_energy_eV": {"r²SCAN": 0.063, "PBEsol": 0.013, "RPBE": 0.028}, "of_which_the_corrections_eV": {"for_images": -0.007, "r²SCAN's_to_the_densest_mesh": 0.081}, "r²SCAN": {"their_sites'_distance_Å": 2.82, "shared_neighbours": 0, "host's_largest_move_Å": 0.13, "Cu": {"neighbours_Å": "1 Al at 2.59, 1 Al at 2.61, 1 Al at 2.64, 1 Al at 2.70, 1 Al at 2.73, 1 Al at 2.74, 1 Al at 2.82, 1 Al at 2.83, 1 Al at 2.87", "off_its_site_Å": 0.27, "Bader_charge": -1.0}, "S": {"neighbours_Å": "1 Al at 2.35, 1 Al at 2.41, 1 Al at 2.43", "off_its_site_Å": 0.69, "Bader_charge": -1.76}}}, {"distance_Å": 3.86, "binding_energy_eV": {"r²SCAN": -0.001, "PBEsol": 0.002, "RPBE": -0.01}, "of_which_the_corrections_eV": {"for_images": -0.006, "r²SCAN's_to_the_densest_mesh": 0.081}, "r²SCAN": {"their_sites'_distance_Å": 3.99, "shared_neighbours": 2, "host's_largest_move_Å": 0.17, "Cu": {"neighbours_Å": "2 Al at 2.74, 3 Al at 2.75, 2 Al at 2.79, 3 Al at 2.81, 2 Al at 2.82", "off_its_site_Å": 0.06, "Bader_charge": -0.83}, "S": {"neighbours_Å": "1 Al at 2.34, 2 Al at 2.51", "off_its_site_Å": 0.66, "Bader_charge": -1.81}}}, {"distance_Å": 4.1, "binding_energy_eV": {"r²SCAN": 0.017, "PBEsol": 0.019, "RPBE": 0.011}, "of_which_the_corrections_eV": {"for_images": -0.007, "r²SCAN's_to_the_densest_mesh": 0.072}, "r²SCAN": {"their_sites'_distance_Å": 4.88, "shared_neighbours": 2, "host's_largest_move_Å": 0.14, "Cu": {"neighbours_Å": "2 Al at 2.67, 2 Al at 2.74, 1 Al at 2.75, 1 Al at 2.80, 2 Al at 2.81, 2 Al at 2.82, 2 Al at 2.85", "off_its_site_Å": 0.09, "Bader_charge": -0.89}, "S": {"neighbours_Å": "2 Al at 2.38, 1 Al at 2.46", "off_its_site_Å": 0.7, "Bader_charge": -1.8}}}, {"distance_Å": 4.34, "binding_energy_eV": {"r²SCAN": 0.001, "PBEsol": 0.002, "RPBE": -0.001}, "of_which_the_corrections_eV": {"for_images": -0.008, "r²SCAN's_to_the_densest_mesh": 0.086}, "r²SCAN": {"their_sites'_distance_Å": 3.99, "shared_neighbours": 0, "host's_largest_move_Å": 0.12, "Cu": {"neighbours_Å": "2 Al at 2.71, 2 Al at 2.73, 1 Al at 2.78, 1 Al at 2.79, 2 Al at 2.80, 2 Al at 2.83, 2 Al at 2.84", "off_its_site_Å": 0.09, "Bader_charge": -0.83}, "S": {"neighbours_Å": "1 Al at 2.39, 1 Al at 2.41, 1 Al at 2.42", "off_its_site_Å": 0.67, "Bader_charge": -1.78}}}, {"distance_Å": 5.08, "binding_energy_eV": {"r²SCAN": 0.027, "PBEsol": 0.023, "RPBE": 0.022}, "of_which_the_corrections_eV": {"for_images": -0.008, "r²SCAN's_to_the_densest_mesh": 0.07}, "r²SCAN": {"their_sites'_distance_Å": 4.88, "shared_neighbours": 0, "host's_largest_move_Å": 0.13, "Cu": {"neighbours_Å": "2 Al at 2.72, 2 Al at 2.75, 1 Al at 2.76, 2 Al at 2.78, 4 Al at 2.81, 1 Al at 2.82", "off_its_site_Å": 0.08, "Bader_charge": -0.84}, "S": {"neighbours_Å": "1 Al at 2.37, 2 Al at 2.40", "off_its_site_Å": 0.7, "Bader_charge": -1.79}}}], "greatest_binding_energy_of_these_eV": {"r²SCAN": 0.121, "PBEsol": 0.088, "RPBE": 0.052}, "the_methods'_agreement": {"the_closest_form": "attracts in r²SCAN, PBEsol and RPBE", "each_method's_lowest_form": "attracts in r²SCAN, PBEsol and RPBE", "methods_that_prefer_another_form_than_r²SCAN's_by_over_0.02_eV": "none"}, "pairing_constant": {"about": "The number of pairs over the product of the lone guests' numbers, all three counted per host atom, in a dilute solution at equilibrium. It's summed over the listed forms that bind, each by its number of orientations, and has no vibrational or magnetic entropy, so it's good only to an order of magnitude at best. It's less sure where a lone guest rattles on its site, as F does in Cu, whose 24 orientations could as well count as one. The guests may not move fast enough to reach it.", "log10_at_100_°C": {"r²SCAN": 2.1, "PBEsol": 1.7, "RPBE": 1.5}, "log10_at_400_°C": {"r²SCAN": 1.6, "PBEsol": 1.5, "RPBE": 1.3}}, "atoms_near_r²SCAN's_lowest_pair_Å": "Cu 0.00 0.00 0.00; S 0.00 -1.66 -1.66; Al 0.00 1.75 1.75; Al 2.00 -2.30 -0.25; Al 2.00 -0.25 -2.30; Al -2.00 -2.30 -0.25; Al -2.00 -0.25 -2.30; Al 1.97 1.70 -0.29; Al 1.97 -0.29 1.70; Al -1.97 1.70 -0.29; Al -1.97 -0.29 1.70; Al 0.00 -2.25 1.74; Al 0.00 1.74 -2.25; Al 0.00 -4.29 -0.26; Al 0.00 -0.26 -4.29; Al 2.00 -2.28 -4.27; Al 2.00 -4.27 -2.28; Al -2.00 -2.28 -4.27; Al -2.00 -4.27 -2.28", "doubts": ["Some of these results are doubtful; see the notes after them."], "notes_on_the_results": {"doubts": ["Alone, S is in effect an interstitial bound to a vacancy, so part of a binding may be to the vacancy.", "At 2.34, 3.11, 3.86, 4.10, 4.34 and 5.08 Å, the correction to the densest mesh is over half the size of r²SCAN's binding energy, and a denser one could change it again. The methods share that mesh, so their agreement doesn't test it."]}, "run_times": ["a reference's energy against its size, by r²SCAN in VASP (1 atoms): 53 s on 32 vCPUs (AMD EPYC).", "a reference's energy against its size, by PBEsol in VASP (1 atoms): 31 s on 32 vCPUs (AMD EPYC).", "a reference's energy against its size, by RPBE in VASP (1 atoms): 35 s on 32 vCPUs (AMD EPYC).", "a relaxation by r²SCAN at the quick settings, in VASP, 14 runs (108 to 109 atoms): 159 to 1,876 s each on 32 vCPUs (AMD EPYC, Intel Xeon).", "the strained host, for its stiffness, by r²SCAN in VASP, 6 runs (1 atoms): 191 to 357 s each on 32 vCPUs (AMD EPYC).", "tests of the perfect cell for a distortion and a moment, by r²SCAN in VASP (108 atoms): 1,274 s on 32 vCPUs (AMD EPYC).", "a single point by r²SCAN at the final settings, and on a denser mesh with its density held, in VASP, 11 runs (108 to 109 atoms): 681 to 7,834 s each on 32 vCPUs (AMD EPYC, Intel Xeon).", "a search with the learned potential PET-MAD, 6 runs: 51 to 173 s each on 8 vCPUs (AMD EPYC, Intel Xeon).", "a single point by PBEsol at the final settings, in VASP, 9 runs (108 atoms): 220 to 5,939 s each on 32 vCPUs (AMD EPYC, Intel Xeon).", "a single point by RPBE at the final settings, in VASP, 9 runs (108 atoms): 363 to 10,720 s each on 32 vCPUs (AMD EPYC, Intel Xeon)."]}